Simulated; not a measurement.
{"series": "N in place of O, in a stack of amorphous HfO₂ between TaN(001) electrodes with 4.8 more O per nm², by its depth", "what_changes": "its depth", "about": "These values are gathered from the members' own records, and the series may have further members that aren't given here. A pair of members is compared in the methods that have both. The methods disagree on it if two put it in opposite orders, each by more than any stated margin, and it's otherwise too close to tell if one is within that margin. Signs are counted likewise. A percentage is null where the mean size is within the margin. Agreement between methods doesn't show that they're right.", "quantities": [{"quantity": "the formation energy at the electrode's Fermi level, with atoms from their elements, in eV", "methods_and_checks": ["Plane-wave PAW DFT, with waves that fade out about a cutoff of 510 eV and end at 561, a shifted 2×2×1 k-mesh and 0.2 eV of Gaussian smearing, extrapolated to none. The meta-GGA r²SCAN relaxed all the atoms, and so did the screened hybrid HSE06 for a defect that was put over 3.5 Å into the oxide. The other values, with the meta-GGA LAK's and the GGA PBEsol's, are single points on r²SCAN's structures. Each functional's last run had a search for lower electronic states, and a free spin unless a note says otherwise. A hybrid gives the oxide the widest gap of these, and is the least suited to the metal. Against 10 measured barriers for electrons, in stacks with stoichiometric interfaces, HSE06 was 1.34 eV off on average (42% of their size), mostly too low. That failed our check, as it did no better between like cases than predicting no change. Against 8 measured barriers for electrons, in stacks with oxidised interfaces, HSE06 was 0.80 eV off on average (25% of their size), mostly too low. That failed our check, as it did no better between like cases than predicting no change. A defect's shift of the barrier had the measured sign in 9 of 9 cases in HSE06, as a median over sites, though 7 of those medians were under 0.1 eV. No formation energy or size of a shift was checked. The members also differ in their sites' own bonding. The cell is neutral, so any charge on the defect comes from the electrodes, whose Fermi level sets it. Every value is for this cell's 8.0 × 10¹³ defects per cm², with no correction to a lone defect. Inside the oxide that density favours smaller charges, lowers a positive defect's levels and raises a negative one's. No value has vibrations or temperature. "], "members": [{"member": "2.1 Å from the electrode's outer plane at interface 1, where O263 had two Hf and one Ta", "HSE06": 2.94, "LAK": 3.09, "r²SCAN": 3.0, "PBEsol": 2.9}, {"member": "9.0 Å from the electrode's outer plane at interface 1, in the amorphous HfO₂, where O226 had three Hf", "note": "Its charge state is −1 in HSE06, LAK and r²SCAN.", "HSE06": 3.6, "LAK": 3.57, "r²SCAN": 3.52}], "agreement": {"margin": 0.05, "all methods": {"on_each_member's_sign": {"agree": 2, "disagree": 0}, "on_each_pair's_order": {"agree": 1, "disagree": 0}}, "LAK against HSE06": {"on_each_member's_sign": {"agree": 2, "disagree": 0}, "on_each_pair's_order": {"agree": 1, "disagree": 0}, "mean_difference": 0.06, "mean_absolute_difference_as_percent_of_the_mean_size": 2.8, "mean_absolute_difference_in_changes_between_members_as_percent_of_their_mean_size": 27.3}, "r²SCAN against HSE06": {"on_each_member's_sign": {"agree": 2, "disagree": 0}, "on_each_pair's_order": {"agree": 1, "disagree": 0}, "mean_difference": -0.01, "mean_absolute_difference_as_percent_of_the_mean_size": 2.1, "mean_absolute_difference_in_changes_between_members_as_percent_of_their_mean_size": 21.2}}}]}